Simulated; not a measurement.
{"formula": "Sc6Mg5Ag", "space_group": "Cmmm", "property": "optical response and colour of a metal", "method": {"name": "r²SCAN", "program": "dft", "known_error": "In our tests on 21 metals, its reflectance near 633 nm missed the measured one by 4 percentage points in the median, but by 19 to 28 in copper, TiN and AuAl₂, and in an earlier test by 38 in VN."}, "notes": ["The spectrum is that of independent particles, without local fields or spin–orbit coupling. The free electrons' damping isn't calculated, but taken as 0.1 eV. The transitions between bands are smeared by 0.1 eV, and their lifetimes, which would smooth peaks and dips, are left out.", "A reflectance is a flat surface's at normal incidence, and the colour is that of its mirror reflection in daylight. They and ε are means over polarisations. The film is free-standing and has that mean ε, and the sunlight is AM1.5G. The sphere is far smaller than the wavelength, and a value for a range is a mean over photon energy.", "The lowest plasmon is taken as the first energy at which ε₁ rises through zero with an ε₂ under 2, or under 5 if that zero is sharp. The strongest peak of energy loss can lie far higher. Over 8 eV ε₁ often grazes zero, so the plasmon can be many eV wide, and another zero could have counted. Its energy hasn't been tested against measurement."], "structure": {"cell": {"a": 5.054, "b": 15.156, "c": 7.081}, "sites": [["Sc", "4k", 0, 0, 0.2595], ["Sc", "8n", 0, 0.3383, 0.2555], ["Mg", "2b", 0.5, 0, 0], ["Mg", "4i", 0, 0.1686, 0], ["Mg", "4j", 0, 0.1725, 0.5], ["Ag", "2c", 0.5, 0, 0.5]], "relaxed_in": "r²SCAN", "starting_structure": "a calculated one from the Alexandria database"}, "values": {"unscreened_plasma_energy_of_free_electrons_eV": 3.14, "least_unscreened_plasma_energy_over_polarisations_eV": 2.77, "polarisation_of_plasmon_and_onset": "along b", "lowest_plasmon_eV": 11.69, "interband_onset_eV": null, "reflectance_percent": {"450 nm": 54, "550 nm": 57, "633 nm": 56, "650 nm": 56}, "permittivity_at_633_nm": {"ε1": -4.0, "ε2": 17}, "interband_ε2": {"0.5 eV": 40, "0.75 eV": 27, "1 eV": 20, "1.25 eV": 20, "1.5 eV": 21, "2 eV": 16, "3 eV": 6.5, "5 eV": 6.2}, "plasmonic_quality_−ε1/ε2_at_633_nm": 0.24, "colour_CIELAB": {"L*": 80, "a*": -2, "b*": 3, "C*": 3}, "sunlight_absorbed_by_an_opaque_piece_percent": 42, "daylight_through_a_10_nm_film_percent": 30, "width_of_hyperbolic_range_eV": 0.0, "absorption_of_a_small_sphere_in_water_um2_per_um3": {"400 to 700 nm": 26, "700 to 1350 nm": 7.0}, "mean_interband_ε2_from_800_to_2500_nm": 24}, "ground_state": {"method": "r²SCAN", "program": "dft", "energy_above_hull_meV_per_atom": 15, "magnetic_order": "none"}, "notes_on_the_results": {"notes": ["The free electrons' plasma energy is 3.14 eV (3.2 along a, 3.4 along b and 2.8 along c). The plasmon is given for light polarised along b, where the crystal conducts best. That polarisation's ε₁ first rises through zero at 1.34 eV, but with an ε₂ of 21 that is too damped to count as a plasmon. The lowest zero that is sharp, or has little loss, is the plasmon at 11.69 eV.", "Up to 8 eV, the mean ε₂ of the transitions between bands has local peaks of 8.6 at 4.6 eV and 11 at 5.4 eV. For light polarised along b, the ε₂ of the transitions between bands is already over 1 at 0.3 eV, the lowest energy that is looked at, so no onset is given. A clear window, in which it stays under 1 just above the plasmon, is looked for only where the plasmon lies under 5 eV.", "Between 0.5 and 5 eV, a small sphere of it in water absorbs with its most prominent peak at 3.36 eV, where its cross-section for each volume is 65 μm² per μm³ and ε is −1.8 + 4.8i. The sphere's plasmon needs ε₁ near −3.5 and a small ε₂.", "From 1.26 eV to 1.41 eV, ε₁ is negative for one polarisation and positive for another, and that is the widest of several such stretches. But to count as hyperbolic it has to be larger in size than ε₂ in both, and no such range is 0.05 eV wide. Within that stretch it comes nearest at 1.32 eV, where ε is 0.88 + 21i along a, −0.14 + 20i along b and −2.1 + 21i along c."]}, "run_times": {"this_property": ["r²SCAN single point with independent-particle optics (12 atoms, 216 k-points, 108-point k-mesh for the optics, 176 bands, k·p interpolation between the k-points): 2.0 min on 4 vCPUs (AMD EPYC)."]}}